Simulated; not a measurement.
{"formula": "Ce6Ru2Pb", "space_group": "C2/m", "property": "Mössbauer parameters", "of": {"nucleus": "99Ru"}, "method": {"name": "r²SCAN", "program": "dft", "known_error": "In our tests its isomer shifts missed 11 measured ones by 0.06 mm/s on average, of a range of 1.9."}, "notes": ["The parameters are for atoms at rest. Velocities are for the γ ray of 89.4 keV. The coupling is eQVzz, for the excited level's tabulated quadrupole moment Q of +231 mb (Stone, IAEA, INDC(NDS)-0833, 2021).", "The hyperfine field rests on the calculated magnetic order, leaves out its orbital and dipolar parts, which can be as large, and isn't given as a value. In our tests on two oxides, with parallel spins, it was 0.9 and 2.9 times the measured one.", "The isomer shift is against Ru metal, from the density at the nucleus by a straight line that is fitted to the measured shifts of 11 sites. Four of those are complex ions, which we calculated in salts of our own choice. We haven't compared this nucleus's calculated couplings with measured ones.", "Spin–orbit coupling is left out, which can move the gradients at and beside Ce and Pb. In our tests it moved some heavy elements' by next to nothing, and Bi's in Bi₂Se₃ by over half.", "The gradients are those of the magnetic state, whose order, uneven filling of the orbitals or slight distortion can give a site a gradient or an asymmetry that the structure's symmetry forbids.", "A range runs over a site's atoms, which the magnetic state makes differ.", "The remaining notes are on the crystal's structure and ground state.", "r²SCAN leaves the 4f electron of trivalent Ce at the Fermi level, which can make an insulator a metal. A partly filled 4f shell has several states in r²SCAN, and a calculation can end in one that is up to 0.1 eV per atom above the lowest.", "r²SCAN can give a metal moments that are too large, or that the real one lacks, and can choose the wrong order."], "caution": "The crystal's structure or ground state is in some doubt; see the notes after the results.", "structure": {"cell": {"a": 10.593, "b": 4.977, "c": 8.922, "beta": 94.83}, "sites": [["Ce", "4i", 0.0582, 0, 0.3717], ["Ce", "4i", 0.2959, 0, 0.8776], ["Ce", "4i", 0.4023, 0, 0.3307], ["Ru", "4i", 0.2652, 0, 0.6229], ["Pb", "2a", 0, 0, 0]], "relaxed_in": "r²SCAN", "starting_structure": "a calculated one from the Alexandria database"}, "values": {"sites": {"Ru": {"isomer_shift_mm_per_s": -0.06, "quadrupole_coupling_mm_per_s": 1.52, "Vzz_1e21_V_per_m2": 19.7, "asymmetry": {"from": 0.1, "to": 0.12}, "Vzz_axis": "towards a neighbouring Ce", "contact_hyperfine_field_T": null}}}, "ground_state": {"method": "r²SCAN", "program": "dft", "energy_above_hull_meV_per_atom": 13, "magnetic_order": "ferrimagnetic", "kind_of_order_is_decided_in_this_method": false}, "notes_on_the_results": {"notes": ["At Ru the calculation gives a contact hyperfine field of −1.9 to −0.8 T, counted as positive along the crystal's net spin moment.", "By Löwdin's projections, Ru's d orbitals hold 7.29 electrons, and dxy + dx²−y² − (dxz + dyz)/2 − dz² is +0.17, with z along the axis of Vzz. These counts move charge from anions to cations, so they compare only between sites with like neighbours, and to about 0.03 electron. A positive imbalance makes Vzz more positive, but uneven p orbitals, which aren't counted, often outweigh it.", "The remaining notes are on the crystal's structure and ground state.", "One compound that might be among its lowest competing phases, Ce₅RuPb₂ (from Alexandria, space group Pbam, with 16 atoms in its primitive cell), went uncalculated, so the energy above the hull may be too low.", "The magnetic order is undecided, since the lowest states are too close to rank with confidence."]}, "run_times": {"this_property": ["r²SCAN single point with electric field gradients, 2 runs (9 atoms, spin-polarised): 20 min (784 k-points) and 43 min (1,920 k-points) on 32 vCPUs (Intel Xeon).", "r²SCAN single point (9 atoms, 400 k-points, spin-polarised): 15 min on 16 vCPUs (Intel Xeon).", "Together these used 38 vCPU-hours."]}}